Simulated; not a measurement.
{"formula": "Cs2NbOF5", "space_group": "I4mm", "property": "effective masses", "method": {"name": "r²SCAN without spin–orbit coupling or phonons, as the bare bands' conductivity masses, averaged over each edge's carriers at 300 K", "program": "The DFT code and BoltzTraP2 26.3.1"}, "notes": ["A carrier's mass is the harmonic mean over directions.", "The distance to the next band is the least at one k-point, among the states within 0.1 eV of the edge.", "A density-of-states mass gives the effective density of states at 300 K, and can lie under the conductivity mass where a band isn't parabolic.", "Values are capped at 50 mₑ. A heavier mass is only rough, and the interpolation's noise can make it far too light.", "Coordinates of k are in the reciprocal axes of the conventional cell.", "The remaining notes are on the crystal's structure and ground state.", "In a wide-gap oxide of Ti, V, Nb, Ta, Mo or W, the gap in r²SCAN is typically 0 to 15% below the measured edge of absorption, by our tests."], "caution": "Some of these results are doubtful; see the notes after them.", "values": {"electron_mass_mₑ": 30, "electron_masses_by_direction_mₑ": {"in the ab plane": 20, "along c": "over 50"}, "electron_density_of_states_mass_mₑ": 22, "effective_density_of_conduction_states_at_300_K_per_cm3": 2.6e+21, "conduction_bottom_at": "Γ", "distance_to_the_next_conduction_band_eV": 0.8, "hole_mass_mₑ": "over 50", "hole_masses_by_direction_mₑ": {"in the ab plane": 43, "along c": "over 50"}, "hole_density_of_states_mass_mₑ": 31, "effective_density_of_valence_states_at_300_K_per_cm3": 4.4e+21, "valence_top_at": "zone-boundary point k = (0.5, 0.5, 0)", "distance_to_the_next_valence_band_eV": 0.03}, "structure": {"cell": {"a": 6.326, "c": 9.729}, "sites": [["Cs", "4b", 0, 0.5, 0], ["Nb", "2a", 0, 0, 0.2434], ["O", "2a", 0, 0, 0.0628], ["F", "2a", 0, 0, 0.458], ["F", "8c", 0.2172, 0.2172, 0.2646]], "relaxed_in": "r²SCAN", "starting_structure": "a calculated one from the Alexandria database"}, "ground_state": {"method": "r²SCAN", "program": "dft", "energy_above_hull_meV_per_atom": 7, "magnetic_order": "none"}, "notes_on_the_results": {"notes": ["Electrons, whose edge lies at Γ: 20.3 mₑ in the ab plane and over 100000 along c, with a harmonic mean of 30.4. Their density-of-states mass, with all bands and valleys, is 21.8 mₑ. At the edge's own wavevector, the next band lies 1.03 eV higher. Among the states within 0.1 eV of the edge, that vertical distance falls to about 0.80 eV.", "Holes, whose edge lies at the zone-boundary point k = (0.5, 0.5, 0): 43.2 mₑ in the ab plane and 400 along c, with a harmonic mean of 61. Their density-of-states mass, with all bands and valleys, is 31.2 mₑ. At the edge's own wavevector, the next band lies 0.29 eV lower. Among the states within 0.1 eV of the edge, that vertical distance falls to about 0.03 eV.", "HSE06 puts the conduction bottom at zone-boundary point k = (0, 0, 1), so the electrons' masses may differ from these.", "HSE06 puts the valence top at zone-boundary point k = (0, 0, 1), so the holes' masses may differ from these."], "on_the_method": {"known_error": "We have no test on bands as narrow as its electrons' and holes', whose masses depend strongly on the functional, and whose real carriers often hop as small polarons."}}, "run_times": {"this_property": ["r²SCAN single point with band energies (9 atoms, 75 k-points, bands at 40 k-points): 15 s on 4 vCPUs (Intel Xeon).", "r²SCAN single point with band energies, 3 runs (9 atoms, 75 k-points): from 8 s (bands at 150 k-points) to 26 s (bands at 320 k-points) on 16 vCPUs, summing to 54 s.", "BoltzTraP2, band interpolation and Boltzmann transport (9 atoms, 4 bands, 150 irreducible k-points): 5 s on 4 vCPUs (AMD EPYC).", "Together these used 16 vCPU-minutes."]}}